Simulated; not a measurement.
{"formula": "La5Np2S12", "space_group": "C2/m", "property": "magnetic ground state among collinear orders", "method": {"name": "r²SCAN+rVV10", "program": "dft", "known_error": "On compounds of Ce, Yb and the actinides in our tests, it told rightly whether a magnet has a net moment or is an antiferromagnet in 29 of 41, and gave moments to 30 of 43 that have no magnetic order."}, "notes": ["The moments are spins alone, and a site's is that within a sphere whose radius is about 0.4 of its atom's shortest bond.", "A label such as S1 counts that element's sites, in the structure's order.", "The values with spin–orbit coupling rest on a further run, with no atom moved and the spins started along c. All the others leave it out. A small change in an actinide's spin doesn't show that the coupling matters little.", "A partly filled 5f shell has several states in r²SCAN, and a calculation can end in one that is up to 0.1 eV per atom above the lowest, with another gap and another ranking of the magnetic orders.", "The moments on neptunium are the spins alone, without the orbital moment, which opposes the spin and is usually as large or larger. The real moments on neptunium, and their order, may be quite different, or they may vanish.", "r²SCAN puts the filled 5f levels of neptunium too high and the empty ones too low, so the real gap may be much wider than r²SCAN's.", "The ground state's two gaps alone don't show whether spin–orbit coupling has inverted the bands.", "With spin–orbit coupling a gap in r²SCAN+rVV10 is usually too narrow, unless the bands are inverted, so it needn't be nearer the real one than the gap without."], "caution": "Some of these results are doubtful; see the notes after them.", "structure": {"cell": {"a": 15.737, "b": 7.579, "c": 9.165, "beta": 107.64}, "sites": [["La", "2a", 0, 0, 0], ["La", "4i", 0.296, 0, 0.1365], ["La", "4i", 0.3103, 0, 0.6745], ["Np", "4h", 0, 0.2515, 0.5], ["S", "4i", 0.003, 0, 0.3078], ["S", "4i", 0.4979, 0, 0.2903], ["S", "8j", 0.1498, 0.2518, 0.0682], ["S", "8j", 0.1715, 0.2683, 0.5871]], "relaxed_in": "r²SCAN+rVV10", "starting_structure": "a calculated one from the Alexandria database"}, "values": {"magnetic_order": "ferromagnetic", "kind_of_order_is_decided_in_this_method": false, "net_moment_μB_per_formula_unit": 5.0, "magnetisation_T": 0.11, "site_moments_μB": {"Np": [2.86, 2.33], "S1": -0.07, "S2": -0.07, "S4": [-0.04, -0.11]}, "with_spin_orbit": {"sizes_of_spin_moments_μB": {"Np": {"from": 2.13, "to": 2.69}}, "net_spin_moment_μB_per_formula_unit": 4.74}, "without_it_on_the_same_k_points": {"sizes_of_spin_moments_μB": {"Np": {"from": 2.33, "to": 2.86}}, "net_spin_moment_μB_per_formula_unit": 5.0}, "list_of_orders_from_another_structure_or_filling": [{"order": "spins opposed in all of the Np–Np pairs at 3.76 Å, half at 7.89 Å and all at 9.14 Å", "energy_meV_per_magnetic_atom": -27}, {"order": "spins opposed in all of the Np–Np pairs at 3.76 Å, half at 7.89 Å and none at 9.14 Å", "energy_meV_per_magnetic_atom": -24}, {"order": "spins opposed in all of the Np–Np pairs at 3.76 Å, all at 7.89 Å and all at 9.14 Å", "energy_meV_per_magnetic_atom": -0.7}, {"order": "parallel spins", "energy_meV_per_magnetic_atom": 0}]}, "ground_state": {"method": "r²SCAN+rVV10", "program": "dft", "energy_above_hull_meV_per_atom": 143}, "notes_on_the_results": {"notes": ["By their coarse meshes of k-points, the list's energies can be several meV off.", "The magnetic order is undecided, since an order that lay near or below parallel spins in rougher runs has no final run on this structure. The values are for the lowest that has one.", "This is the lowest state found from 13 collinear starts. The list's distances and energies, per Np, are from rougher runs with fewer k-points, on the structure to which parallel spins first relaxed. With the two compared states relaxed and with the full k-points, the best other state (spins opposed in all of the pairs at 3.76 Å, all at 7.89 Å and all at 9.14 Å) lies 18.4 meV per Np higher. The gap depends on the magnetic order: on the k-points of the final runs in r²SCAN+rVV10, an order with opposed spins at +18.4 meV per Np has a gap about 0.4 eV wider than the given order's. The list leaves out further states, from +0.1 up. In the list, the state at 0 is a metal.", "Parallel spins gain 69 meV per Np by a distortion that changes the crystal's symmetry, to which an opposed order led. Much of that gain may come from another filling of the f orbitals, and not from the atoms' moves.", "A distortion to a lower symmetry shifts atoms by up to 0.06 Å, which is averaged out in the structure that is given. Before that averaging, half of Np has 6 S (2 at 2.62, 2 at 2.63 and 2 at 2.70 Å) and half has 6 S (2 at 2.53, 2 at 2.58 and 2 at 2.66 Å).", "Another order, which lay 27 meV per Np below parallel spins in the rougher runs, has no final run on this state's structure. So their lead may be smaller.", "The list is from before parallel spins gained 69 meV per Np, so its differences hold much of that gain, and aren't couplings of the spins."]}}